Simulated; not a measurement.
{"formula": "Y3Te4", "space_group": "C2/m", "property": "relaxed structure and formation energy", "method": {"name": "r²SCAN+rVV10", "program": "dft", "known_error": "On compounds with a large volume per atom in our tests, it missed measured formation enthalpies by 0.06 eV per atom and volumes by 1.7% on average. Its competing phases and elements may have used any of our builds. Put on one zero, their energies agreed within 0.13 meV per atom in nine of ten, but about one magnetic run in fifty ended in another state."}, "notes": ["A learned potential took the relaxation's first steps, and DFT finished it. No distortion of lower symmetry was looked for, except any that an order of spins or orbitals brings, so the crystal may be unstable against one.", "The values with spin–orbit coupling rest on a further run, with no atom moved. All the others leave it out.", "The hull is built from a list of measured and predicted phases of these elements, in the same method. Most of those were relaxed by a learned potential and then loosely by DFT, which in a few left the potential's cell as it was.", "In our tests the cohesive energies of 22 transition metals missed by 0.4 eV per atom on average, and a compound carries its elements' errors in proportion.", "The states at the Fermi level are averaged over about 0.1 eV.", "A label such as Y1 counts that element's sites, in the structure's order.", "The formation energy is relative to hcp Y (ferromagnetic in r²SCAN+rVV10, unlike the real metal; the moments lower that metal by about 40 meV per Y atom) and trigonal Te."], "structure": {"cell": {"a": 14.301, "b": 4.326, "c": 7.466, "beta": 100.57}, "sites": [["Y", "2a", 0, 0, 0], ["Y", "4i", 0.253, 0, 0.7457], ["Te", "4i", 0.1211, 0, 0.3774], ["Te", "4i", 0.377, 0, 0.1341]], "relaxed_in": "r²SCAN+rVV10", "before_relaxation": {"source": "a guess, made by putting other elements into another crystal's structure, and relaxing or resizing it with learned potentials", "space_group": "C2/m", "cell": {"a": 14.392, "b": 4.355, "c": 7.512, "beta": 100.72}, "sites": [["Y", "2a", 0, 0, 0], ["Y", "4i", 0.2525, 0, 0.7468], ["Te", "4i", 0.1227, 0, 0.3765], ["Te", "4i", 0.3777, 0, 0.1344]]}}, "values": {"formation_energy_eV_per_atom": -1.682, "energy_above_hull_meV_per_atom": 0, "cohesive_energy_eV_per_atom": 4.97, "band_gap_eV": 0.0, "states_at_fermi_level_per_eV_per_atom": 0.31, "unenhanced_sommerfeld_coefficient_mJ_per_K2_per_mol_of_atoms": 0.73, "density_g_per_cm3": 5.68, "volume_Å3_per_atom": 32.43, "magnetic_order": "none", "formation_energy_with_spin_orbit_eV_per_atom": -1.673, "band_gap_with_spin_orbit_eV": 0.0, "states_at_fermi_level_with_spin_orbit_per_eV_per_atom": 0.31, "dimensions_of_bonding": 3, "is_polar": false, "nearest_neighbours_Å": {"Y–Te": 3.02}, "neighbours": {"Y1": "6 Te (2 at 3.02 and 4 at 3.07 Å) [YTe₆ octahedron]", "Y2": "6 Te at 3.04 to 3.11 Å [YTe₆ octahedron]", "Te1": "4 Y (1 at 3.02, 1 at 3.04 and 2 at 3.06 Å)", "Te2": "5 Y (2 at 3.07, 2 at 3.09 and 1 at 3.11 Å)"}, "lowest_mixture_of_other_formulas": [{"formula": "Y5Te6", "space_group": "C2/m", "share_of_atoms": 0.524, "formation_energy_eV_per_atom": -1.663, "structure_is_from": "Alexandria"}, {"formula": "Y2Te3", "space_group": "Fddd", "share_of_atoms": 0.476, "formation_energy_eV_per_atom": -1.685, "structure_is_from": "the Materials Project"}], "energy_above_that_mixture_meV_per_atom": -8}, "notes_on_the_results": {"notes": ["Through its 6 Te, Y1 shares edges with 8 Y, and corners with 6 Y (Y–Te–Y 177 to 178°). Through its 6 Te, Y2 shares edges with 9 Y, and corners with 3 Y (Y–Te–Y 177 to 178°).", "Only estimates put some other structures of this formula higher, so one may still be lower. They rest partly on a stored DFT result in the DFT code's r²SCAN, shifted by a fit to the scale of the DFT code's r²SCAN+rVV10, and partly on structures that a learned potential relaxed, and DFT didn't. Of those with another symmetry than this one, the nearest are in space groups Pbam and I-43d, and are estimated to lie about 35 and 100 meV per atom higher.", "The relaxed crystal is itself among the listed phases, one built by analogy with a form of Y₃Te₂Se₂.", "No lower state came from starting with parallel spins."]}, "run_times": {"relaxation_and_ground_state": ["The learned potential PET-MAD, first guess at the structure, which DFT may not use (7 atoms): 12 s on 4 vCPUs (AMD EPYC).", "r²SCAN+rVV10 single point, 2 runs (7 atoms): 10 s (128 k-points, light settings) and 17 s (48 k-points, spin-polarised) on 4 vCPUs (AMD EPYC).", "r²SCAN+rVV10 single point, 3 runs (7 atoms): from 8 s (128 k-points, spin-polarised, light settings) to 11 s (432 k-points) on 16 vCPUs (AMD EPYC), summing to 28 s.", "r²SCAN+rVV10 relaxation (7 atoms, 160 k-points, 5 steps): 21 s on 16 vCPUs (AMD EPYC).", "r²SCAN+rVV10 single point with band energies (7 atoms, 225 k-points, bands at 282 k-points): 19 s on 16 vCPUs (AMD EPYC).", "r²SCAN+rVV10 single point with density of states (7 atoms, 80 k-points, 640-point k-mesh for the density of states): 11 s on 16 vCPUs (AMD EPYC).", "r²SCAN+rVV10+SOC single point with density of states (7 atoms, 80 k-points, 640-point k-mesh for the density of states): 32 s on 16 vCPUs (AMD EPYC).", "Together these used 32 vCPU-minutes."]}}